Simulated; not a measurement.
{"formula": "MgBeSn2P4", "space_group": "I-4", "property": "point defect", "of": {"defect": "Al on Mg's site"}, "method": {"name": "r²SCAN supercell at one k-point, searched from several starting structures in PBEsol, corrected for its size, and set against HSE06's band edges", "program": "VASP 6.6.1, with our DFT code for the band edges and the permittivity, and pydefect 0.10.1 for the correction", "known_error": "Twenty donors' levels were 0.15 eV from measured ones on average, but the seven deeper than 0.1 eV were 0.4 off and the worst 1.4; formation energies were 0.5 eV off for Schottky and Frenkel pairs, nearly all in halides, and a like calculation of neutral oxygen vacancies was 0.8 eV off."}, "notes": ["Charges from +1 to −1 were calculated, in a supercell of 48 atoms whose images lie 10.5 Å apart. There, at one mean-value k-point, away from Γ, VASP relaxed eight defect structures with PBEsol, and then, with r²SCAN, the best at each charge that the defect held. A relaxation stops, often at its first step in the second functional, once it is predicted to gain under 4 meV more in the first or 8 meV in the second, and that gain is counted. One that runs out of steps may have up to 50 meV left. The size correction (after Kumagai and Oba) uses a static permittivity of 11.4 to 11.7 by axis.", "Only the nearest neighbours are listed, so longer bonds may be left out.", "The remaining notes are on the crystal's structure and ground state.", "The gap in r²SCAN is typically 20 to 30% too narrow, by our tests."], "values": {"host_band_gap_eV": 1.88, "stable_charges": [1, 0], "transition_levels": [{"charges": "+1/0", "above_valence_band_eV": 1.85, "below_conduction_band_eV": 0.03, "kind": "shallow donor"}], "formation_energy_with_fermi_level_at_valence_band_top_eV": {"+1": -0.92, "0": 0.93}, "formation_energy_with_fermi_level_in_mid_gap_eV": 0.02, "growth_for_these_energies": {"favours_the_defect": "most", "chemical_potentials_from_elements_at_0_K_eV": {"Al": -1.32, "Mg": -1.32}, "in_equilibrium_with": ["the phases into which the crystal would decompose, in its place", "elemental Sn", "solid MgSnP₂ from the Materials Project", "solid AlP from the Materials Project", "solid MgP₄ from the Materials Project"]}}, "structure": {"cell": {"a": 5.613, "c": 11.34}, "sites": [["Mg", "2a", 0, 0, 0], ["Be", "2c", 0, 0.5, 0.25], ["Sn", "2b", 0, 0, 0.5], ["Sn", "2d", 0, 0.5, 0.75], ["P", "8g", 0.2251, 0.2739, 0.1346]], "relaxed_in": "r²SCAN", "starting_structure": "a calculated one from the Open Quantum Materials Database"}, "ground_state": {"method": "r²SCAN", "program": "our DFT code", "energy_above_hull_meV_per_atom": 30, "magnetic_order": "none"}, "notes_on_the_results": {"notes": ["Aligned by the mean electrostatic potential, HSE06's valence-band top lies 0.28 eV below r²SCAN's, and its conduction-band bottom 0.14 eV above r²SCAN's, whose gap is 1.46 eV with the supercell's settings. These values leave out spin–orbit coupling, which narrows the ground state's gap by 0.02 eV. Unless it is said below, a deep level stays put while those edges move, so its depth changes by that edge's shift.", "The level (+1/0) is shallow: no deeper state of its electron was found by a search that began in PBEsol, and a hydrogen-like model with a calculated band mass of 0.28 free-electron masses binds it by roughly 0.029 eV.", "At a charge of +1, it has 4 P at 2.40 Å, where Mg had 4 P at 2.51 Å.", "These energies put the crystal 30 meV per atom above its competing phases of other formulas, which is within the functional's error, so it is taken as level with them, which narrows the chemical potentials' range or fixes them.", "At a charge of −1 the extra electrons spread widely from each of the search's usual starting structures that settled in PBEsol, whose conduction band lies too low. So two distorted starting structures were relaxed again at a k-point where that band lies 0.30 eV higher. The lowest structure that kept those electrons localised was relaxed in r²SCAN at the usual k-point, but gave no such state there. A DX centre isn't ruled out.", "With the Fermi level less than 0.92 eV above the valence-band top its energy is below zero, so it would form until it had pushed the Fermi level back."]}, "run_times": {"this_property": ["Our DFT code, r²SCAN single point (8 atoms, 4×4×4 k-mesh): 4 s on 4 vCPUs (AMD EPYC).", "Our DFT code, HSE06 single point with band energies (8 atoms, 75 k-points, bands at 3 k-points): 85 s on 16 vCPUs (Intel Xeon).", "Our DFT code, r²SCAN single point with band energies (8 atoms, 5×5×5 k-mesh, bands at 4 k-points): 6 s on 4 vCPUs (Intel Xeon 6975P-C).", "Our DFT code, r²SCAN DFPT Γ-point phonons, permittivity and Born charges with their ground state (8 atoms, 75 k-points, further k-points of its own for the field's response): 62 s on 4 vCPUs (Intel Xeon Platinum 8488C).", "pydefect, finite-size charge corrections, 8 runs: 2 to 3 s each on 4 vCPUs, summing to 19 s.", "Its runs, timed or not, include those on the perfect crystal, and any on an element, but not those behind its hull of competing phases."]}}